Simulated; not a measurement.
{"what": "The least recoil energy that knocks SiF off a surface, as in sputtering and in the ion step of plasma atomic layer etching", "surface": "Si₀.₅Ge₀.₅(100)-(2×1), with one H on each dimer atom, then modified (H replaced by F: 1 in the cell, or 0.8 per nm²)", "kick": "It's given to the group SiF, led by its Si, along the outward normal. All its atoms get the same velocity, whereas a real collision usually hits one. Of a recoil of the Si alone, only 60% would be the motion of the group as a whole, so its threshold could be quite different.", "series": "Other records change the material, its ending, the modifier, its coverage, the kicked atoms or the angle.", "method": "Born–Oppenheimer molecular dynamics in plane-wave PAW DFT, with r²SCAN in VASP, a cutoff of 400 eV and no dipole correction. It has a shifted 2×2 mesh, Gaussian smearing of 0.08 eV, whose free energy it follows, and the PAW files F, Ge, H and Si.", "search": "The kicked atoms are given one common velocity, and the rest start still, at 0 K. Velocity Verlet moves them on VASP's forces, with no thermostat and a time step that keeps each move under about 0.1 Å. As bonds stretch, the electrons are solved again from spin-polarised starts, and a lower state is taken. A trial near the threshold then goes back to about where that state became the lower. The energy that it still gains is added to the outward motion of the kicked atoms and their ligands. A trial ends once the leading atom has turned back, or has come clear, with whatever it carries, by 2.5 Å more than the covalent radii's sum and at least 4 Å, or by 0.8 Å less once it's over the whole slab and pulled by under 0.2 eV/Å. One that does neither in 1.6 ps or 700 steps, or that nears the slab's next image, counts as not leaving. One that is clear counts as leaving if it has energy to spare. That is its kinetic energy along the normal, less the binding that remains and the numerical drift of the total energy, of which a hot molecule, or one with atoms that weren't kicked, is charged only its rise's share. The binding comes from the slab and the fragment calculated apart, each neutral and as it stands. Kicks are tried until one that takes it off and one that doesn't lie within 6%. That assumes that a stronger kick never does less, which can fail where the atom runs into others or can take them with it. Where that seemed likely, a weaker kick was tried too.", "limits": "This is one site and one direction, and counts only the first flight. What leaves is taken to be neutral, and the electrons stay in their lowest state that was found. Their total spin is free to change, which a real flight may be too quick for, and would then cost more. There are no vibrations, which would spread the threshold, and no spin–orbit coupling, which would lower it for a heavy open-shell atom. It isn't the ion energy at which sputtering begins, since an ion passes on only part of its energy, and that has to be turned outwards.", "check_against_measurements": "Three thresholds in r²SCAN were checked against electron-beam damage. A threshold's largest part is the energy to free an atom, which was checked by 24 elements' cohesive energies, without zero-point or spin–orbit terms. In r²SCAN those are a mean of 0.36 eV (6%) off, and the differences between elements 0.51 eV (25%), of which 94% have the right sign. The three thresholds meet the marks that were set beforehand, and those differences miss theirs, of 20%. Neither check has a surface of this sort, so it's unchecked.", "slab": "FGe₂₈H₂₃Si₂₈, over 122 Å². The slab was cut from the bulk crystal, with 7 atomic layers and an H-capped back. The lowest 2 layers and their H are held. Of the surface before its modification: The alloy is one random arrangement, with each layer half Ge and every dimer Si–Ge, whereas Ge gathers at a real face. The modified layer is the lowest, in r²SCAN+rVV10 in our DFT code, of those that learned potentials proposed after 5,325 trial structures. A plasma leaves a layer that is less ordered, and often thicker. Its lattice is r²SCAN+rVV10's, from our DFT code. Its free atoms were relaxed in r²SCAN in VASP, to a largest force of 0.04 eV/Å.", "threshold_in_r²SCAN": {"eV": 8.3, "between_eV": [8.243, 8.598], "found": "where the spare energy vanishes, by interpolation", "the_Si_leaves_just_above_it_as": "SiF", "ratio_to_the_frozen_removal_energy": 1.32, "note": "After a kick of 8.243 eV, SiF comes clear, but too slowly along the normal to get away. It then still has 0.6 eV of sideways motion, and wasn't followed further, so it might bounce off, and a kick under this threshold remove it in the end."}, "the_kicked_atoms": {"about": "In r²SCAN, before the kick. Bonds are judged by distance, up to 1.25 times the covalent radii's sum, but none is counted between a compound's cations, and only one for an H on a non-metal. Bader's charges scatter by about 0.1 e between like atoms, and divide a bond between the host's own atoms unreliably.", "kicked_mass_Da": 47.1, "depth_of_the_Si_under_the_highest_atom_Å": 1.57, "bonds_to_the_rest_Å": {"Si–Si": [2.35, 2.35], "Si–Ge": [2.46]}, "bonds_within_the_group_Å": {"Si–F": [1.62]}, "Bader_charges_e": {"the_kicked_Si": 0.84, "the_whole_group": -0.02, "mean_of_the_atoms_that_hold_it": {"Ge": 0.09, "Si": 0.21}}, "the_slab's_gap_on_these_k_points_eV": 1.64}, "frozen_removal_energy": {"about": "The energy to take the kicked atoms far away with every atom frozen, theirs and the slab's, as single points on the r²SCAN structure. The slab and the free atoms are each neutral, and each the lowest that a few starting spins led to. The other methods start from r²SCAN's electronic states, and only rVV10 has long-range dispersion. Nothing relaxes, so it's more than a desorption energy.", "eV": {"r²SCAN": 6.26, "r²SCAN+rVV10": 6.43, "PBEsol": 6.23, "RPBE": 5.48, "HSE06": 6.32}, "the_methods": "agree that it costs energy", "spread_eV": 0.96, "spread_%_of_r²SCAN's": 15.3, "moments_in_r²SCAN_μB": {"free SiF": 1, "the slab that is left": 1.0}}, "trials_in_r²SCAN": [{"kick_eV": 8.243, "outcome": "SiF comes clear, but would fall back", "after_fs": 288, "steps_calculated": 198, "highest_rise_of_the_group's_centre_Å": 5.22, "kinetic_energy_along_the_normal_eV": 0.03, "binding_that_remains_eV": 0.19, "spare_eV": -0.14, "gained_by_changes_of_spin_state_eV": 0.03, "drift_of_the_total_energy_%_of_the_kick": -0.6}, {"kick_eV": 8.598, "outcome": "SiF leaves", "after_fs": 147, "steps_calculated": 107, "highest_rise_of_the_group's_centre_Å": 4.58, "kinetic_energy_along_the_normal_eV": 0.95, "binding_that_remains_eV": 0.17, "spare_eV": 0.74, "gained_by_changes_of_spin_state_eV": 0.03, "drift_of_the_total_energy_%_of_the_kick": 0.5}, {"kick_eV": 9.071, "outcome": "SiF leaves", "after_fs": 118, "steps_calculated": 88, "highest_rise_of_the_group's_centre_Å": 4.31, "drift_of_the_total_energy_%_of_the_kick": 0.7}], "the_slowest_flight_that_left": {"about": "In r²SCAN, after the kick of 8.598 eV. The rise, the kinetic energy and the pull are along the normal, for the centre of mass of the kicked atoms with any ligands that hung on them, less any that have broken away. Their moment is that within the PAW spheres, which hold only part of it.", "columns": ["fs", "rise_Å", "kinetic_energy_eV", "the_cell's_potential_energy_eV", "pull_back_eV_per_Å", "moment_μB"], "rows": [[8.8, 0.51, 7.65, 0.93, 3.39, 0.0], [19.3, 1.06, 5.4, 2.92, 4.47, 0.0], [29.8, 1.5, 3.75, 4.39, 2.64, 0.01], [44.8, 2.05, 2.78, 5.3, 1.17, 0.01], [59.8, 2.53, 2.26, 5.53, 1.11, 0.0], [77.8, 3.04, 1.72, 6.0, 0.95, 0.0], [97.3, 3.52, 1.35, 6.34, 0.62, 0.19], [119.8, 4.02, 1.1, 6.48, 0.36, 0.24], [143.8, 4.52, 0.96, 6.68, 0.25, 0.27]], "hardest_pull_eV_per_Å": 4.52, "at_a_rise_of_Å": 0.98, "as_SiF_comes_clear": {"angle_from_the_normal_deg": 29, "kinetic_energy_of_its_sideways_motion_eV": 0.28, "kinetic_energy_of_its_rotation_and_vibration_eV": 0.11, "kinetic_energy_of_the_slab_eV": 0.59, "largest_move_of_an_atom_of_the_slab_Å": 1.08}}, "tests_of_the_method": {"The frozen removal energy in r²SCAN on a Γ-centred 3×3 mesh": {"eV": 6.26, "difference_eV": 0.0, "difference_%": 0.0}, "The frozen removal energy in r²SCAN with harder or semicore PAW files at 600 eV": {"eV": 6.26, "difference_eV": 0.0, "difference_%": 0.0}}, "structure": {"about": "In Å, with atoms counted from 0.", "cell": [[11.067, 0.0, 0.0], [0.0, 11.067, 0.0], [0.0, 0.0, 24.6]], "symbols": ["Si", "Si", "Ge", "Si", "Ge", "Si", "Ge", "Ge", "Ge", "Si", "Ge", "Si", "Si", "Si", "Ge", "Ge", "H", "H", "H", "H", "H", "H", "H", "H", "H", "H", "H", "H", "H", "H", "H", "H", "Si", "Ge", "Ge", "Si", "Ge", "Si", "Si", "Ge", "Si", "Ge", "Si", "Ge", "Si", "Ge", "Ge", "Si", "Ge", "Si", "Si", "Ge", "Si", "Ge", "Ge", "Si", "Ge", "Si", "Si", "Ge", "Ge", "Ge", "Si", "Si", "Si", "Ge", "Si", "Ge", "Si", "Ge", "Si", "Ge", "H", "H", "H", "H", "H", "H", "F", "H"], "positions": [[8.3, 5.533, 2.959], [0.0, 8.3, 2.959], [8.3, 0.0, 2.959], [0.0, 2.767, 2.959], [2.767, 5.533, 2.959], [5.533, 8.3, 2.959], [2.767, 0.0, 2.959], [5.533, 2.767, 2.959], [9.683, 4.15, 4.343], [1.383, 6.917, 4.343], [9.683, 9.683, 4.343], [1.383, 1.383, 4.343], [4.15, 4.15, 4.343], [6.917, 6.917, 4.343], [4.15, 9.683, 4.343], [6.917, 1.383, 4.343], [7.483, 4.721, 2.046], [9.133, 6.326, 2.044], [0.831, 9.102, 2.049], [10.237, 7.505, 2.044], [7.467, 10.225, 2.018], [9.121, 0.841, 2.006], [10.257, 1.954, 2.036], [0.807, 3.582, 2.037], [3.584, 6.371, 2.0], [1.93, 4.685, 2.029], [6.342, 9.119, 2.042], [4.724, 7.488, 2.036], [1.928, 10.234, 2.017], [3.598, 0.842, 2.015], [6.372, 3.599, 2.017], [4.704, 1.916, 2.021], [0.056, 5.514, 5.701], [2.755, 8.278, 5.744], [11.066, 0.047, 5.764], [2.719, 2.81, 5.667], [5.534, 5.534, 5.722], [8.258, 8.298, 5.682], [5.547, 11.046, 5.717], [8.335, 2.74, 5.788], [1.365, 4.124, 7.128], [4.162, 6.918, 7.227], [1.403, 9.707, 7.062], [4.109, 1.385, 6.986], [6.937, 4.165, 7.062], [9.666, 6.901, 6.989], [6.907, 9.66, 7.169], [9.718, 1.401, 7.234], [2.728, 5.482, 8.615], [5.542, 8.302, 8.648], [2.771, 11.052, 8.37], [5.537, 2.774, 8.367], [8.278, 5.544, 8.364], [11.062, 8.328, 8.373], [8.338, 11.06, 8.637], [0.039, 2.767, 8.577], [4.228, 4.074, 9.955], [6.989, 6.836, 9.851], [4.092, 9.768, 9.844], [6.826, 1.434, 9.943], [9.634, 4.236, 9.859], [1.292, 6.976, 9.937], [9.771, 9.61, 9.924], [1.458, 1.296, 9.82], [6.069, 5.078, 11.119], [8.799, 7.776, 11.136], [4.994, 0.447, 11.119], [7.779, 3.32, 11.174], [10.53, 6.045, 11.149], [2.279, 8.866, 11.131], [0.52, 10.588, 11.05], [3.259, 2.173, 11.159], [5.723, 5.49, 12.509], [8.369, 8.154, 12.568], [2.828, 2.523, 12.598], [5.347, 0.036, 12.507], [10.87, 5.648, 12.545], [8.191, 2.976, 12.622], [0.161, 11.066, 12.557], [2.663, 8.54, 12.59]], "held_atoms": [0, 1, 2, 3, 4, 5, 6, 7, 8, 9, 10, 11, 12, 13, 14, 15, 16, 17, 18, 19, 20, 21, 22, 23, 24, 25, 26, 27, 28, 29, 30, 31], "kicked_atoms": [70, 78], "direction_of_the_kick": [0, 0, 1], "moves_of_over_0.2_Å_by_the_end_of_the_trial_at_8.598_eV": {"Si 50": [-0.14, -0.14, 0.17], "Si 58": [-0.14, -0.1, 0.27], "Ge 61": [0.06, 0.21, 0.24], "Si 62": [0.24, 0.34, 0.23], "Si 63": [-0.28, -0.21, 0.09], "Ge 65": [0.16, 0.19, 0.05], "Ge 69": [0.21, -0.28, 0.71], "Si 70": [0.12, -0.09, 4.74], "Ge 71": [-0.18, -0.14, 0.07], "H 74": [-0.16, -0.14, 0.08], "F 78": [1.3, -1.44, 4.34], "H 79": [0.67, -0.8, 0.25]}}, "run_times": ["r²SCAN relaxation in VASP (80 atoms): 307 s on 32 vCPUs (AMD EPYC).", "single point in VASP (r²SCAN), 9 runs (78 to 80 atoms): 78 to 3,465 s each on 32 vCPUs (AMD EPYC, Intel Xeon).", "single points of a free atom or molecule in VASP, in several spin states (r²SCAN), 5 runs (2 atoms): 36 to 158 s each on 16 vCPUs (AMD EPYC, Intel Xeon).", "a leg of a r²SCAN trajectory in VASP, 14 runs (80 atoms): 781 to 5,379 s each on 32 vCPUs (AMD EPYC, Intel Xeon).", "single points in VASP (r²SCAN, r²SCAN+rVV10, PBEsol, RPBE), 2 runs (78 to 80 atoms): 202 to 561 s each on 32 vCPUs (AMD EPYC).", "single points of a free atom or molecule in VASP, in several spin states (r²SCAN, r²SCAN+rVV10, PBEsol, RPBE) (2 atoms): 88 s on 16 vCPUs (AMD EPYC).", "r²SCAN single point in VASP, with Bader's charges by critic2 (80 atoms): 73 s on 32 vCPUs (AMD EPYC).", "single points in VASP (r²SCAN, HSE06), 2 runs (78 to 80 atoms): 878 to 1,788 s each on 32 vCPUs (AMD EPYC, Intel Xeon).", "single points of a free atom or molecule in VASP, in several spin states (r²SCAN, HSE06) (2 atoms): 75 s on 16 vCPUs (AMD EPYC)."]}